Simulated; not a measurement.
{"formula": "GaTaF6", "space_group": "Fm-3m", "property": "Seebeck coefficient against doping and temperature", "of": {"carriers": "holes"}, "method": {"name": "Boltzmann equation at a constant relaxation time, on r²SCAN's bands with spin–orbit coupling", "program": "The DFT code and BoltzTraP2 26.3.1", "known_error": "In our only tests with gaps over 1 eV in r²SCAN, on three oxides and TiCoSb, whose gaps reach 2.2 eV, it fell short of all 14 measured coefficients, typically by a third."}, "notes": ["BoltzTraP2 interpolated the bands from 32 k-points that symmetry leaves distinct, and misses further points near the edges by about 1 meV.", "Each mass is that of one parabolic band with as many holes and the same conductivity or Seebeck coefficient.", "While one sign of carrier conducts, the coefficient depends on how the relaxation time changes with energy, and not on its length. The second set of values has scattering in proportion to the density of states, which in doped crystals missed measurements by more, nearly always falling short, and sometimes had the wrong sign.", "The highest power factor is sought among the dopings of 10¹⁷ to 10²¹ per cm³ that give the coefficient the carriers' own sign, and leave the Fermi level within 0.5 eV of the gap.", "Doping only moves the Fermi level in the static crystal's bands, which is crude at 10²¹ per cm³. Phonon drag and polarons are left out, and whether the crystal can be so doped or so heated isn't calculated.", "The remaining notes are on the crystal's structure and ground state.", "The gap of a halide in r²SCAN is typically 25 to 35% too narrow, by our tests.", "With spin–orbit coupling a gap in r²SCAN is usually too narrow, so it needn't be nearer the real one than the gap without."], "structure": {"cell": {"a": 9.056}, "sites": [["Ga", "4a", 0, 0, 0], ["Ta", "4b", 0.5, 0.5, 0.5], ["F", "24e", 0.2894, 0, 0]], "relaxed_in": "r²SCAN", "starting_structure": "a calculated one, made by putting other elements into a structure from the Materials Project or the Crystallography Open Database and relaxing it with the learned potential PET-OMat"}, "values": {"net_doping_per_cm3": [1e+18, 1e+19, 1e+20, 1e+21], "seebeck_coefficient_microvolt_per_K": {"300 K": [623, 425, 234, 84], "600 K": [715, 517, 320, 138], "900 K": [755, 557, 359, 164]}, "seebeck_coefficient_with_scattering_by_density_of_states_microvolt_per_K": {"300 K": [561, 364, 175, 31], "600 K": [652, 454, 258, 84], "900 K": [705, 507, 310, 125]}, "conductivity_over_relaxation_time_1e18_per_ohm_m_s": {"300 K": [0.024, 0.24, 2.3, 19], "600 K": [0.019, 0.19, 1.8, 16], "900 K": [0.015, 0.15, 1.5, 13]}, "fermi_level_below_the_valence_band_top_eV": {"300 K": [-0.12, -0.06, 0.0, 0.11], "600 K": [-0.31, -0.19, -0.07, 0.08], "900 K": [-0.52, -0.34, -0.16, 0.04]}, "conductivity_mass_in_electron_masses": {"300 K": [1.2, 1.2, 1.2, 1.5], "600 K": [1.5, 1.5, 1.5, 1.8], "900 K": [1.9, 1.9, 1.9, 2.2]}, "seebeck_mass_in_electron_masses": {"300 K": [2.7, 2.7, 2.8, 3.0], "600 K": [2.8, 2.8, 2.8, 2.7], "900 K": [2.5, 2.5, 2.5, 2.3]}, "highest_power_factor_over_relaxation_time_1e10_W_per_m_K2_s": {"300 K": 15, "600 K": 31, "900 K": 35}, "doping_at_that_power_factor_per_cm3": {"300 K": 4e+20, "600 K": 7e+20, "900 K": 8e+20}, "seebeck_coefficient_at_that_power_factor_microvolt_per_K": {"300 K": 139, "600 K": 169, "900 K": 187}, "gap_of_these_bands_eV": 4.41}, "ground_state": {"method": "r²SCAN", "program": "dft", "energy_above_hull_meV_per_atom": 50, "magnetic_order": "none"}, "notes_on_the_results": {"notes": ["The bands have a gap of 4.41 eV, against a gap of 4.53 eV without spin–orbit coupling.", "Within 0.3 eV of their top, the valence bands have maxima at L (4 valleys). Valleys with a barrier of under 15 meV between them count as one."]}, "run_times": {"this_property": ["r²SCAN+SOC single point with band energies (8 atoms, 4×4×4 k-mesh, bands at 16 k-points): 13 s on 4 vCPUs (AMD EPYC).", "r²SCAN+SOC single point with band energies (8 atoms, 4×4×4 k-mesh, bands at 36 k-points): 8 s on 16 vCPUs (AMD EPYC).", "BoltzTraP2, band interpolation and Boltzmann transport (8 atoms, 4 bands, 32 irreducible k-points): 5 s on 4 vCPUs (AMD EPYC).", "BoltzTraP2, band interpolation and search for valleys (8 atoms, 4 bands, 32 irreducible k-points): 3 s on 4 vCPUs (AMD EPYC).", "Together these used 3.5 vCPU-minutes."]}}